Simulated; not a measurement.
{"formula": "BeSiN2", "space_group": "Pna2_1", "property": "point defect", "of": {"defect": "Li on Be's site"}, "method": {"name": "r²SCAN supercell at one k-point, searched from several starting structures in PBEsol, corrected for its size, and set against HSE06's band edges", "program": "VASP 6.6.1, with our DFT code for the band edges and the permittivity, and pydefect 0.10.1 for the correction", "known_error": "Twenty-four acceptors' levels were 0.26 eV from measured ones on average, and mostly too deep, and localised holes were up to 0.8 eV too deep; formation energies were 0.5 eV off for Schottky and Frenkel pairs, nearly all in halides, and a like calculation of neutral oxygen vacancies was 0.8 eV off."}, "notes": ["Charges from +1 to −1 were calculated, in a supercell of 128 atoms whose images lie 11.0 Å apart. There, at one mean-value k-point, away from Γ, VASP relaxed seven defect structures with PBEsol, and then, with r²SCAN, the best at each charge that the defect held. A relaxation stops, often at its first step in the second functional, once it is predicted to gain under 4 meV more in the first or 8 meV in the second, and that gain is counted. One that runs out of steps may have up to 50 meV left. The size correction (after Kumagai and Oba) uses a static permittivity of 8.0 to 9.1 by axis.", "The remaining notes are on the crystal's structure and ground state.", "The gap in r²SCAN is typically 20 to 30% too narrow, by our tests."], "caution": "Some of these results are doubtful; see the notes after them.", "values": {"host_band_gap_eV": 6.5, "stable_charges": [0, -1], "further_charges_may_be_stable": true, "transition_levels": [{"charges": "0/-1", "above_valence_band_eV": 1.26, "below_conduction_band_eV": 5.24, "kind": "hole localised at the defect"}], "formation_energy_with_fermi_level_at_valence_band_top_eV": {"0": 2.61, "-1": 3.87}, "formation_energy_with_fermi_level_in_mid_gap_eV": 0.62, "growth_for_these_energies": {"favours_the_defect": "most", "chemical_potentials_from_elements_at_0_K_eV": {"Li": -0.74, "Be": -1.49}, "in_equilibrium_with": ["N₂ gas at 1000 K and 1 bar", "solid Li₂SiN₂ from our own calculations", "solid LiSi₂N₃ from the Materials Project"]}, "unpaired_electrons": {"0": 1, "-1": 0}, "capture_of_a_carrier": {"charge_before": 0, "captures": "electron", "zero_phonon_line_eV": 5.24, "relaxation_energy_eV": 0.83, "mean_phonon_energy_meV": 97, "huang_rhys_factor": 8.5, "classical_barrier_to_nonradiative_capture_eV": 5.85, "emission_peak_if_radiative_eV": 4.41, "emission_width_at_300_K_eV": 0.69}}, "structure": {"cell": {"a": 4.971, "b": 5.741, "c": 4.673}, "sites": [["Be", "4a", 0.083, 0.1253, 0], ["Si", "4a", 0.0851, 0.6251, -0.0003], ["N", "4a", 0.0847, 0.1281, 0.3795], ["N", "4a", 0.0791, 0.6221, 0.374]], "relaxed_in": "r²SCAN", "starting_structure": "a measured one from the Crystallography Open Database"}, "ground_state": {"method": "r²SCAN", "program": "our DFT code", "energy_above_hull_meV_per_atom": 0, "magnetic_order": "none"}, "notes_on_the_results": {"notes": ["Aligned by the mean electrostatic potential, HSE06's valence-band top lies 0.68 eV below r²SCAN's, and its conduction-band bottom 0.02 eV above r²SCAN's, whose gap is 5.80 eV with the supercell's settings. Unless it is said below, a deep level stays put while those edges move, so its depth changes by that edge's shift.", "At the level (0/−1) the hole is localised on a single N (one with 1 Be, 1 Li and 2 Si neighbours). Its energy is taken from the orbital that it empties, in the distorted cell with that orbital filled, since r²SCAN would spread it out, and moves with the valence-band top from r²SCAN to HSE06. It isn't known whether the defect can turn positive, since no starting structure put a second hole into the first one's distortion.", "At a charge of −1, it has 4 N at 1.92 Å, where Be had 4 N at 1.77 Å. At a charge of 0 the defect has the localised hole. 62% of its orbital is on one N, with 6% on another N nearby. The first N's 2 bonds to Si, of 1.70 Å, lengthen by 0.06 Å, its bond to Be, of 1.71 Å, lengthens by 0.05 Å, and its bond to Li, of 1.92 Å, lengthens by 0.19 Å.", "At a charge of 0 the defect can capture an electron from the conduction-band bottom, which frees 5.24 eV. The atoms then move, by 0.9 amu^½ Å in mass-weighted distance, and give 0.83 eV to phonons, so the emission peaks at 4.41 eV. Of that relaxation, 0.22 eV is the correction for the cell's size, mostly for the ions' polarisation beyond it. The motion and its forces are only those within the cell. By the forces that set off that motion, the phonons' mean energy is 97 meV, and so the Huang–Rhys factor is 8.5. That makes the band 0.67 eV wide at half its height in the cold, and 0.69 eV at 300 K. The two states' parabolas cross 5.9 eV up, which is the classical barrier to capture without light. Any error in HSE06's gap passes into these energies. Stiff modes rule the phonons' mean energy, so the Huang–Rhys factor is a lower bound. In our tests in GaN, this method's emission peaks were 0.15 to 0.9 eV too low.", "By this method a hole also traps itself in the perfect crystal, by 0.15 eV, so no more than the rest of its depth binds it to the defect.", "N₂ is taken as no richer than at 1000 K and 1 bar, and all else is at 0 K. With the Fermi level less than 2.63 eV below the conduction-band bottom its energy is below zero, so it would form until it had pushed the Fermi level back.", "Only the nearest neighbours are listed, so longer bonds may be left out. HSE06 often makes so wide a gap too narrow, by a few tenths of an eV or, in the widest, by over 2 eV, so levels may lie further from one edge or both than is given, and one just inside the true gap may be missed. The edges' error also passes into the formation energies of charged states, and of those with a shallow or localised carrier."]}, "run_times": {"this_property": ["Our DFT code, r²SCAN single point (16 atoms, 72 k-points): 4 s on 4 vCPUs (AMD EPYC).", "Our DFT code, HSE06 single point with band energies (16 atoms, 54 k-points, bands at 3 k-points): 18 s on 16 vCPUs (AMD EPYC).", "Our DFT code, r²SCAN single point with band energies (16 atoms, 180 k-points, bands at 4 k-points): 16 s on 4 vCPUs (AMD EPYC).", "Our DFT code, r²SCAN DFPT Γ-point phonons, permittivity and Born charges with their ground state (16 atoms, 72 k-points, further k-points of its own for the field's response): 11 s on 16 vCPUs (AMD EPYC).", "pydefect, finite-size charge corrections, 12 runs: 2 to 3 s each on 4 vCPUs (Intel Xeon), summing to 27 s.", "Its runs, timed or not, include those on the perfect crystal, and any on an element, but not those behind its hull of competing phases."]}}